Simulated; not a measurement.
{"formula": "CaY2ZrO6", "space_group": "R3", "property": "band gap under pressure", "method": {"name": "r²SCAN, from cells of slightly less and more volume with the shape and atoms relaxed, at 0 K", "program": "dft", "known_error": "In our tests of r²SCAN on nine mostly stiff crystals without moments, the gap's dE/d ln V was on average 1.0 eV from the measured one and its dE/dP 7 meV per GPa, though a soft crystal's error per GPa can be many times that."}, "notes": ["The remaining notes are on the crystal's structure and ground state.", "The gap in r²SCAN is typically 20 to 30% too narrow, by our tests."], "caution": "Some of these results are doubtful; see the notes after them.", "structure": {"cell": {"a": 5.707, "c": 14.949}, "sites": [["Ca", "3a", 0, 0, 0], ["Y", "3a", 0, 0, 0.2188], ["Y", "3a", 0, 0, 0.7207], ["Zr", "3a", 0, 0, 0.5086], ["O", "9b", 0.01, 0.3697, 0.7807], ["O", "9b", 0.0586, 0.6748, 0.2741]], "relaxed_in": "r²SCAN", "starting_structure": "a calculated one from the Alexandria database"}, "values": {"gap_slope_with_pressure_meV_per_GPa": 9.7, "gap_slope_with_log_volume_eV": -1.32, "least_direct_gap_slope_with_log_volume_eV": null, "hydrostatic_bulk_modulus_GPa": 136}, "ground_state": {"method": "r²SCAN", "program": "dft", "energy_above_hull_meV_per_atom": 43, "band_gap_eV": 5.18, "magnetic_order": "none"}, "notes_on_the_results": {"notes": ["With 2% less and more volume (steps of 0.02 in ln V), and the shape and atoms relaxed, the pressure changes by +2.82 and −2.63 GPa, which is a bulk modulus of 136 GPa. Each 1% of volume changes a by 0.23% and c by 0.54%.", "The r²SCAN gap changes by +26 meV when squeezed and by −27 meV when stretched, so dE/d ln V is −1.32 eV and dE/dP is 9.7 meV per GPa.", "The least direct gap changes by +26 meV when squeezed and by −49 meV when stretched. Those make no single slope. The squeezed side alone gives a dE/d ln V of −1.30 eV and the stretched side −2.44, and neither counts as a result."]}, "run_times": {"this_property": ["r²SCAN relaxation in a fixed cell, 5 runs (10 atoms, 320 k-points): from 10 s (2 steps) to 17 s (5 steps) on 16 vCPUs (AMD EPYC), summing to 67 s.", "r²SCAN single point with band energies, 3 runs (10 atoms, 4×4×4 k-mesh, bands at 45 k-points): 12 to 13 s each on 4 vCPUs (AMD EPYC), summing to 37 s.", "Together these used 20 vCPU-minutes."]}}